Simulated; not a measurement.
{"material": "amorphous SiO₂/largely crystalline HfO₂ with an oxide layer of 75% Ti and 25% In", "family": "dipole layers between amorphous silica and largely crystalline hafnia", "design": {"dopant": "In", "codopant": "Ti", "share": 75}, "added_cations_1e14_per_cm2": {"In": 1.81, "Ti": 5.44}, "method": "Learned potentials made this structure. NEP89 quenched the two films, and PET-MAD relaxed them, and then, with every mass set to 25 u, melted the middle of the stack at 5000 K, held it at 3200 K for 4.5 ps, cooled it to 1400 K in 9 ps and then to 100 K, and relaxed it. r²SCAN at 500 eV (PAW, Γ point, dipole correction) then relaxed it for up to 12 steps, towards 0.12 eV/Å. Atoms tagged 0 stayed where the potentials put them, and those tagged 2 moved as one body. The undoped stacks' and crystalline oxides' values were calculated beforehand in the DFT code, with the same PAW files. A threshold shift is the vacuum step of a blank, which is the same stack with a layer of HfO₂, less this stack's.", "check_against_measurements": "This method missed its check: for six elements, differences between mean shifts were 0.32 V off, where 0.25 was allowed and predicting no change gives 0.44. That supports a large change's direction, and not its size. The other quantities are unchecked. No measured shift was compared for In. Measured with Ti alone, in other stacks: about +0.25 V for 1 nm of its oxide (Maeng et al., Applied Physics Letters 96, 082905, 2010).", "limits": "There is no silicon channel, gate metal or fixed charge, and the layer was put at the interface by hand. The potentials have no explicit long-range electrostatics. PET-MAD's energies favour large dipoles more than r²SCAN's do, so it probably exaggerates differences between layers. The slab's free faces can set its gap. The melt's height is fixed by an assumed volume for each oxide, which the added thickness mostly repeats.", "note": "This is one small glass. Its step scatters from glass to glass by 0.6 to 1.2 V, depending on the layer, so only the mean of many is a prediction. A state's shares are as the DFT code divides it among the atoms, and another division would give other shares.", "zero_of_the_shifts": "The blank only adds HfO₂ to HfO₂, which should shift nothing, yet its vacuum step lies 0.26 ± 0.05 V from that of the stack with no layer, for an unknown cause. So the zero of these shifts is unsure by about that much, and those from the blank were mostly more negative than the measured ones. This layer's mean shift is negative from the blank and positive from the stack with no layer, so the calculation doesn't show which way it moves a threshold.", "threshold_shift_of_all_cells_V": {"mean": -0.133, "standard_error": 0.06, "cells": 127, "mean_from_the_stack_with_no_layer": 0.128}, "r2SCAN": {"vacuum_step_hafnia_less_silica_eV": -1.162, "slab_gap_eV": 3.088, "highest_filled_state_shares": {"O": 0.95, "Si": 0.0, "Hf": 0.03, "In": 0.01, "Ti": 0.01}, "lowest_empty_state_shares": {"O": 0.18, "Si": 0.0, "Hf": 0.03, "In": 0.01, "Ti": 0.78}, "threshold_shift_V": -0.261, "largest_force_left_eV_per_angstrom": 0.936, "dopants": {"In": {"effective_coordination_number": 5.18, "oxygen_bond_angstrom": 2.157, "share_of_its_oxygens_on_Si": 0.0, "share_of_its_oxygens_on_Hf": 0.67}, "Ti": {"effective_coordination_number": 4.07, "oxygen_bond_angstrom": 1.868, "share_of_its_oxygens_on_Si": 0.35, "share_of_its_oxygens_on_Hf": 0.52}}, "Si_O_Si_bridges": 44, "oxygens_on_one_Si": 8, "O_O_bonds": 0}, "structure_from_the_learned_potentials": {"cell_angstrom": [10.5, 10.5, 29.0], "elements": "O O Si O O O O O O Si Si O Si Si Si O O O Si O O O Si O O O Si Si O O Si O O O Si O Si O O Si O O O O O Si O Si O Si Si O O Si Si Si O O O O O Si O O O O Si Si O O O O Hf Hf O Hf O O Hf O Hf O O Hf Hf O Hf O Hf O O O O O O Hf O O O O O Hf O Hf O O Hf Hf O O Hf O O O O O O O O O Hf O O O O Hf O O Hf Hf Hf O O Hf O Hf Hf O O O O O Hf O In O O O Ti O O O O Ti O In O O O O O Ti Ti Ti Ti O O", "tags": "10000100011111010100010000011110100100011101110110011100100100010010101011121212111122212122221111112211112121212221212212112212111122222222112211111111111111111111111", "positions_angstrom": [[5.228, 4.45, 10.143], [2.27, 1.735, 8.378], [4.449, 5.534, 6.18], [8.019, 7.15, 5.188], [8.524, 3.012, 6.412], [10.286, 4.97, 10.493], [5.318, 6.712, 5.439], [0.569, 9.319, 8.628], [6.514, 10.289, 7.678], [2.81, 0.736, 9.541], [1.157, 7.466, 12.263], [5.809, 8.701, 9.688], [0.603, 1.081, 11.681], [10.077, 9.492, 13.473], [6.81, 8.898, 8.495], [6.307, 1.553, 11.526], [5.598, 1.404, 5.815], [8.329, 9.038, 9.116], [6.651, 0.181, 6.08], [6.735, 7.722, 7.385], [9.37, 0.597, 7.831], [0.67, 9.825, 14.574], [8.494, 4.187, 7.525], [1.124, 5.967, 8.303], [9.398, 8.479, 6.878], [2.342, 7.92, 7.156], [1.857, 1.486, 6.79], [9.654, 3.504, 10.189], [4.182, 1.218, 10.228], [2.683, 3.512, 12.716], [7.231, 2.79, 12.101], [7.057, 4.287, 8.225], [4.178, 5.49, 12.443], [2.818, 5.676, 6.086], [5.484, 4.293, 8.57], [1.173, 1.512, 13.134], [4.62, 2.615, 6.313], [8.17, 0.663, 5.643], [8.886, 5.684, 7.108], [6.012, 8.344, 11.233], [10.278, 7.96, 12.937], [7.264, 8.744, 12.116], [1.88, 10.378, 6.558], [5.938, 6.735, 11.263], [0.066, 2.313, 10.784], [1.06, 5.81, 9.918], [4.791, 5.529, 7.775], [2.668, 4.998, 12.14], [4.909, 9.553, 11.77], [1.972, 9.331, 7.791], [1.638, 6.504, 6.837], [8.228, 3.253, 10.901], [10.044, 10.436, 12.12], [5.5, 5.208, 11.554], [9.27, 1.555, 6.508], [6.573, 7.714, 5.766], [1.001, 7.262, 10.651], [0.367, 1.914, 6.231], [4.869, 4.063, 5.58], [1.625, 2.828, 17.94], [4.868, 2.918, 7.914], [9.285, 6.987, 6.226], [3.149, 9.836, 8.783], [4.063, 0.972, 12.927], [9.59, 3.572, 8.553], [6.321, 9.27, 5.293], [4.928, 0.758, 11.567], [9.541, 9.507, 8.134], [1.78, 0.47, 10.751], [3.066, 2.214, 5.993], [2.371, 5.043, 10.53], [0.346, 6.641, 5.835], [4.764, 4.244, 19.716], [8.34, 4.584, 19.502], [1.599, 0.188, 17.878], [3.138, 0.73, 22.275], [6.598, 0.619, 20.21], [8.388, 9.822, 21.796], [6.427, 7.094, 18.516], [6.636, 7.417, 23.81], [1.547, 9.398, 16.282], [4.604, 7.985, 14.044], [10.229, 5.754, 20.141], [5.077, 9.859, 19.652], [10.137, 5.978, 22.286], [3.134, 4.604, 23.76], [8.391, 3.313, 23.383], [1.414, 5.481, 18.083], [4.889, 8.565, 23.381], [6.623, 5.834, 20.199], [1.389, 7.094, 21.994], [4.886, 1.848, 21.99], [4.888, 7.096, 21.992], [3.135, 9.854, 23.743], [3.162, 5.653, 16.21], [8.42, 10.33, 19.565], [4.424, 2.894, 17.983], [4.95, 5.582, 18.211], [9.375, 1.494, 15.628], [1.708, 7.905, 19.124], [10.136, 7.416, 23.809], [3.138, 5.977, 22.286], [0.33, 3.983, 16.029], [1.325, 4.235, 19.716], [9.821, 8.797, 19.266], [8.31, 3.765, 17.474], [6.637, 5.98, 22.284], [6.342, 3.192, 17.107], [10.141, 2.163, 23.803], [3.112, 0.334, 20.066], [8.388, 8.568, 23.381], [5.844, 7.664, 16.672], [8.393, 4.572, 21.804], [1.392, 1.848, 21.984], [1.383, 9.82, 21.796], [2.772, 2.766, 15.418], [6.64, 9.86, 23.753], [2.289, 8.593, 12.576], [4.893, 9.821, 21.797], [10.142, 4.606, 23.761], [1.198, 9.769, 19.681], [3.138, 2.16, 23.81], [0.324, 7.925, 16.709], [3.155, 8.316, 16.796], [4.883, 4.57, 21.804], [4.887, 3.313, 23.385], [4.578, 7.981, 19.189], [6.638, 4.607, 23.754], [3.177, 6.745, 18.118], [10.349, 7.066, 18.416], [9.856, 2.523, 17.331], [3.192, 10.212, 15.016], [8.386, 7.097, 21.992], [10.14, 0.729, 22.277], [6.638, 2.166, 23.806], [1.388, 8.564, 23.381], [6.638, 0.731, 22.278], [3.14, 7.414, 23.812], [10.137, 9.858, 23.752], [8.389, 1.848, 21.99], [10.015, 3.348, 19.357], [3.107, 5.599, 20.082], [1.39, 3.312, 23.382], [1.388, 4.568, 21.801], [5.124, 6.193, 15.282], [6.968, 6.839, 14.304], [3.049, 2.967, 19.995], [6.244, 9.974, 14.758], [7.872, 0.981, 14.869], [4.505, 0.275, 17.948], [8.648, 9.633, 14.25], [6.694, 1.57, 16.105], [5.872, 4.382, 15.733], [3.119, 1.709, 18.537], [6.406, 4.171, 12.4], [4.882, 9.537, 16.28], [10.253, 0.578, 20.244], [6.607, 3.463, 19.292], [8.38, 6.321, 18.318], [1.644, 6.025, 12.867], [7.854, 2.156, 13.434], [3.686, 9.346, 13.442], [2.732, 2.073, 13.787], [1.987, 4.138, 16.46], [7.092, 8.508, 13.953], [8.774, 1.016, 18.115], [6.933, 8.976, 18.975]]}, "structure_after_r2SCAN": {"cell_angstrom": [10.5, 10.5, 29.0], "elements": "O O Si O O O O O O Si Si O Si Si Si O O O Si O O O Si O O O Si Si O O Si O O O Si O Si O O Si O O O O O Si O Si O Si Si O O Si Si Si O O O O O Si O O O O Si Si O O O O Hf Hf O Hf O O Hf O Hf O O Hf Hf O Hf O Hf O O O O O O Hf O O O O O Hf O Hf O O Hf Hf O O Hf O O O O O O O O O Hf O O O O Hf O O Hf Hf Hf O O Hf O Hf Hf O O O O O Hf O In O O O Ti O O O O Ti O In O O O O O Ti Ti Ti Ti O O", "tags": "10000100011111010100010000011110100100011101110110011100100100010010101011121212111122212122221111112211112121212221212212112212111122222222112211111111111111111111111", "positions_angstrom": [[5.31, 4.592, 10.146], [2.27, 1.735, 8.378], [4.449, 5.534, 6.18], [8.019, 7.15, 5.188], [8.524, 3.012, 6.412], [10.219, 5.013, 10.47], [5.318, 6.712, 5.439], [0.569, 9.319, 8.628], [6.514, 10.289, 7.678], [2.908, 0.771, 9.525], [1.202, 7.417, 12.188], [5.844, 8.71, 9.727], [0.706, 1.256, 11.678], [10.346, 9.545, 13.374], [6.81, 8.898, 8.495], [6.265, 1.674, 11.736], [5.598, 1.404, 5.815], [8.334, 9.038, 9.11], [6.651, 0.181, 6.08], [6.735, 7.722, 7.385], [9.37, 0.597, 7.831], [1.219, 9.831, 14.231], [8.494, 4.187, 7.525], [1.124, 5.967, 8.303], [9.398, 8.479, 6.878], [2.342, 7.92, 7.156], [1.857, 1.486, 6.79], [9.62, 3.544, 10.174], [4.33, 1.226, 10.147], [2.997, 3.555, 12.667], [7.262, 2.905, 12.138], [7.057, 4.287, 8.225], [4.195, 5.739, 12.317], [2.818, 5.676, 6.086], [5.484, 4.293, 8.57], [1.121, 1.837, 13.154], [4.62, 2.615, 6.313], [8.17, 0.663, 5.643], [8.886, 5.684, 7.108], [6.024, 8.514, 11.319], [10.358, 7.986, 12.905], [7.261, 9.114, 12.153], [1.88, 10.378, 6.558], [6.142, 6.895, 11.423], [0.071, 2.391, 10.739], [1.037, 5.79, 9.896], [4.791, 5.529, 7.775], [2.741, 5.02, 12.06], [4.854, 9.648, 11.805], [1.972, 9.331, 7.791], [1.638, 6.504, 6.837], [8.185, 3.285, 10.86], [10.245, 10.493, 12.054], [5.571, 5.371, 11.562], [9.27, 1.555, 6.508], [6.573, 7.714, 5.766], [0.978, 7.257, 10.588], [0.367, 1.914, 6.231], [4.869, 4.063, 5.58], [1.637, 3.624, 17.897], [4.868, 2.918, 7.914], [9.285, 6.987, 6.226], [3.149, 9.836, 8.783], [3.897, 1.071, 12.844], [9.59, 3.572, 8.553], [6.321, 9.27, 5.293], [4.906, 0.826, 11.601], [9.541, 9.507, 8.134], [1.937, 0.637, 10.827], [3.066, 2.214, 5.993], [2.339, 4.986, 10.477], [0.346, 6.641, 5.835], [4.761, 4.969, 19.705], [8.333, 5.319, 19.484], [1.516, 1.003, 17.908], [3.086, 1.479, 22.267], [6.525, 1.367, 20.206], [8.336, 10.57, 21.788], [6.356, 7.824, 18.587], [6.585, 8.166, 23.802], [1.413, 10.2, 16.283], [4.235, 8.794, 14.407], [10.185, 6.508, 20.114], [5.03, 10.59, 19.638], [10.086, 6.726, 22.278], [3.082, 5.352, 23.752], [8.339, 4.062, 23.375], [1.334, 6.263, 18.034], [4.837, 9.313, 23.372], [6.56, 6.53, 20.194], [1.337, 7.842, 21.986], [4.835, 2.597, 21.982], [4.836, 7.845, 21.984], [3.084, 10.603, 23.735], [3.105, 6.394, 16.219], [8.339, 11.09, 19.574], [4.487, 3.545, 18.016], [4.861, 6.322, 18.25], [9.733, 1.784, 15.8], [1.603, 8.653, 19.158], [10.084, 8.165, 23.801], [3.086, 6.726, 22.278], [0.205, 4.62, 16.028], [1.313, 5.032, 19.69], [9.749, 9.577, 19.235], [8.354, 4.474, 17.495], [6.585, 6.729, 22.276], [6.465, 3.706, 17.161], [10.09, 2.912, 23.795], [3.082, 1.082, 20.034], [8.336, 9.316, 23.373], [5.588, 8.347, 16.776], [8.341, 5.321, 21.796], [1.34, 2.596, 21.976], [1.332, 10.568, 21.788], [2.641, 3.481, 15.34], [6.588, 10.608, 23.744], [2.418, 8.449, 12.375], [4.841, 10.569, 21.789], [10.091, 5.354, 23.753], [1.133, 10.528, 19.68], [3.086, 2.909, 23.802], [0.176, 8.77, 16.691], [2.941, 9.16, 16.887], [4.832, 5.318, 21.796], [4.835, 4.062, 23.377], [4.504, 8.715, 19.26], [6.586, 5.355, 23.746], [3.117, 7.517, 18.143], [10.266, 7.848, 18.403], [9.89, 3.188, 17.409], [3.08, 11.148, 15.096], [8.335, 7.845, 21.984], [10.088, 1.477, 22.269], [6.586, 2.915, 23.798], [1.336, 9.312, 23.373], [6.586, 1.48, 22.27], [3.088, 8.162, 23.804], [10.085, 10.606, 23.744], [8.337, 2.596, 21.982], [10.024, 4.072, 19.357], [3.037, 6.339, 20.06], [1.339, 4.061, 23.374], [1.336, 5.317, 21.793], [5.063, 6.773, 15.436], [6.777, 7.465, 14.409], [3.012, 3.711, 19.962], [6.563, 10.44, 14.926], [8.17, 1.398, 14.989], [4.499, 0.977, 17.864], [9.028, 9.851, 14.296], [6.977, 2.254, 15.936], [5.898, 4.987, 15.926], [3.103, 2.445, 18.521], [6.452, 4.306, 12.431], [4.796, 10.212, 16.141], [10.182, 1.334, 20.224], [6.615, 4.18, 19.304], [8.319, 7.072, 18.328], [1.609, 5.946, 12.8], [8.09, 2.329, 13.398], [3.181, 9.742, 13.464], [2.697, 2.29, 13.952], [1.887, 4.843, 16.372], [7.311, 9.058, 14.002], [8.548, 1.859, 18.141], [6.881, 9.708, 18.981]]}, "run_times": ["melt and quench of 2 cells with the learned potential PET-MAD, 64 runs (167 atoms): 2,274 to 6,223 s each on 4 vCPUs (AMD EPYC, Intel Xeon).", "r²SCAN relaxation, 128 runs (167 atoms): 106 to 886 s each on 16 vCPUs (AMD EPYC, Intel Xeon).", "HSE06 single point, 4 runs (167 atoms): 436 to 831 s each on 16 vCPUs (AMD EPYC, Intel Xeon)."]}